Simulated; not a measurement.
{"formula": "Mg2V2O7", "space_group": "P-1", "property": "large polarons", "method": {"name": "r²SCAN, by Fröhlich's model and Feynman's solution of it, from the band masses, the Born charges and the vibrations at Γ", "program": "dft", "known_error": "In our tests on six simple semiconductors and halides, the electrons' coupling lay within 20% of the value that follows from measurements in five (listed by Devreese, arXiv:cond-mat/0004497) and was half of it in CuCl (whose measured phonon we took from memory), and holes, edges of d or f bands and compounds of Pb, Bi or Po weren't tested."}, "notes": ["Masses are in electron masses, at the polar phonons' energy from each band edge, and α is the Fröhlich coupling. The model leaves out short-range forces, which can trap a carrier whatever its α.", "Here k is in the reciprocal vectors of the cell that is given.", "The remaining notes are on the crystal's structure and ground state.", "A real form can lie above another if it is made at high pressure or temperature. DFT can also misrank two forms, as r²SCAN puts rutile above anatase, and hcp Co above bcc.", "In our tests on thirteen oxides of pentavalent V, the gap in r²SCAN was from 13% narrower than the measured one to 30% wider, and more often wider."], "values": {"electron_frohlich_coupling": 8.93, "electron_polaron_binding_meV": null, "electron_polaron_mass_m_e": null, "hole_frohlich_coupling": null, "hole_polaron_binding_meV": null, "hole_polaron_mass_m_e": null, "mean_longitudinal_polar_phonon_meV": 70}, "structure": {"cell": {"a": 4.93, "b": 5.406, "c": 10.592, "alpha": 101.01, "beta": 102.39, "gamma": 98.56}, "sites": [["Mg", "2i", 0.012, 0.2896, 0.084], ["Mg", "2i", 0.074, 0.2869, 0.5832], ["V", "2i", 0.3575, 0.2906, 0.8634], ["V", "2i", 0.4621, 0.1523, 0.3598], ["O", "2i", 0.1323, 0.4598, 0.7862], ["O", "2i", 0.1925, 0.0783, 0.9329], ["O", "2i", 0.2094, 0.0543, 0.4378], ["O", "2i", 0.2642, 0.6148, 0.5402], ["O", "2i", 0.2929, 0.5812, 0.0448], ["O", "2i", 0.3172, 0.2636, 0.2344], ["O", "2i", 0.3982, 0.1195, 0.7095]], "relaxed_in": "r²SCAN", "starting_structure": "a measured one from the Crystallography Open Database"}, "ground_state": {"method": "r²SCAN", "program": "dft", "energy_above_hull_meV_per_atom": 9, "magnetic_order": "none"}, "notes_on_the_results": {"notes": ["ε∞ is 3.76 and ε₀ is 11.8, and 1/ε∞ − 1/ε₀, as a mean over directions, is 0.176. The longitudinal polar modes that screen most lie between 28 and 126 meV. One mean stands for them only roughly.", "Electrons, at the zone-boundary point k = (0, 0, 0.5): the conductivity mass is 10, and α uses ⟨√m⟩² = 12. Summed over the polar modes, α is 8.93, and with a mean phonon of 70 meV the length √(ħ/2mω) is 2.2 Å. The polaron is bound by 791 meV, and its mass is 940. By direction and band, the masses run from about 5.2 to 24 or more, so one mass stands for them only roughly. The polaron's binding and mass count as no value, since so strongly coupled a carrier may well trap itself and hop, which a large polaron's model doesn't describe. At Γ the conduction bands are within 0.03 eV of this edge, which a parabola with that conductivity mass wouldn't be, so the electrons' values are rough.", "Holes, at Γ: the conductivity mass is 3.3, and α uses ⟨√m⟩² = 4.7. Summed over the polar modes, α is 5.54, and with a mean phonon of 70 meV the length √(ħ/2mω) is 3.4 Å. The polaron is bound by 429 meV, and its mass is 47. With the band's anisotropy, the coupling is taken to add to the polaron's mass as α = 6.97 would in a round band. By direction and band, the masses run from about 2.2 to 13 or more, so one mass stands for them only roughly. The polaron's binding and mass are unsure, since so strongly coupled a carrier may well trap itself and hop, which a large polaron's model doesn't describe. None of these numbers for the holes counts as a value, since in r²SCAN another valley, or a flat stretch of the band, lies within 0.05 eV of their edge, and the model leaves that out.", "The remaining notes are on the crystal's structure and ground state.", "The crystal lies 9 meV per atom above another structure of this formula, a measured one (COD 9009746) in space group P2_1/c."]}, "run_times": {"this_property": ["r²SCAN DFPT Γ-point phonons, permittivity and Born charges with their ground state (22 atoms, 40 k-points): 2.4 min on one H100 GPU.", "r²SCAN single point with band energies, 5 runs (22 atoms, 40 k-points): from 4 s (bands at 15 k-points) to 30 s (bands at 189 k-points) on 16 vCPUs, summing to 65 s.", "Together these used 17 vCPU-minutes and 2.4 min of an H100."]}}